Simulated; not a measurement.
{"formula": "W4Rh5Cu", "space_group": "Pmmm", "property": "plasma frequency and Fermi velocity", "method": {"name": "r²SCAN", "program": "The DFT code and BoltzTraP2 26.3.1", "known_error": "In our tests on 28 metals, its plasma frequencies missed the measured ones by 13% in the median and were mostly too high, most of all in the magnets Fe and FeSn, at 1.7 and 2.6 times the measured."}, "notes": ["BoltzTraP2 interpolated the bands from 1680 irreducible k-points. The sums over the Fermi surface are at 300 K, without spin–orbit coupling. The plasma frequency is Drude's, unscreened. All electrons are taken to have one mean free path λ, which isn't calculated. Correlations that make electrons heavier are left out."], "structure": {"cell": {"a": 2.737, "b": 3.835, "c": 13.615}, "sites": [["W", "2q", 0, 0, 0.1011], ["W", "2q", 0, 0, 0.3056], ["Rh", "1f", 0.5, 0.5, 0], ["Rh", "2t", 0.5, 0.5, 0.2002], ["Rh", "2t", 0.5, 0.5, 0.4025], ["Cu", "1c", 0, 0, 0.5]], "relaxed_in": "r²SCAN", "starting_structure": "a calculated one from the Alexandria database"}, "values": {"plasma_frequency_eV": 5.61, "rms_fermi_velocity_1e5_m_per_s": 5.37, "resistivity_times_mean_free_path_1e-16_ohm_m2": 9.0, "lowest_plasma_frequency_eV": 4.16, "highest_plasma_frequency_eV": 6.61, "resistivity_times_mean_free_path_along_best_axis_1e-16_ohm_m2": 6.6, "resistivity_times_mean_free_path_along_worst_axis_1e-16_ohm_m2": 16.1}, "ground_state": {"method": "r²SCAN", "program": "dft", "energy_above_hull_meV_per_atom": 72, "magnetic_order": "none"}, "notes_on_the_results": {"notes": ["The plasma frequency is 6.61 eV along a, 5.79 along b and 4.16 along c, with a root mean square of 5.61. On their own k-mesh, these sums have 0.60 states per eV and atom at the Fermi level.", "The resistivity times λ is 6.60 × 10⁻¹⁶ Ω m² along a, 8.35 along b and 16.1 along c, with a harmonic mean of 9.00."]}, "run_times": {"this_property": ["r²SCAN single point with band energies, 8 runs (10 atoms, 280 k-points): from 8 s (bands at 110 k-points) to 17 s (bands at 320 k-points) on 16 vCPUs (AMD EPYC), summing to 1.8 min.", "BoltzTraP2, band interpolation and Boltzmann transport, 4 runs (10 atoms, 13 bands): from 7 s (110 irreducible k-points) to 25 s (1,680 irreducible k-points) on 4 vCPUs (AMD EPYC), summing to 58 s.", "Together these used 33 vCPU-minutes."]}}